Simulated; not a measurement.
{"material": "Na(110) on B-ended MoB₂(0001) (rhombohedral MoB₂ structure)", "family": "metal films on borides", "design": {"metal": "Na(110)", "substrate": "MoB2(0001):B"}, "interface": "Na(110) on B-ended MoB₂(0001) (rhombohedral MoB₂ structure)", "metal_structure": "bcc", "model": "A clean film on a clean face, at 0 K. It is strained to a common cell with at least six of its atoms to a layer, and never to a smaller one or a multiple of that, even where the two lattices match, so it usually meets the face at many different sites. The work of adhesion is the work to part them, or twice the metal's surface energy if that is less. The contact angle follows from it by the Young–Dupré equation.", "method": "r²SCAN+rVV10 with PAW at 450 eV, in the DFT code. The learned potential PET-MAD searched for the face's reconstruction and the film's placing, and DFT relaxed the lowest that it found, with the ceramic's lower half held and the film's outer layers rigid. There is no dipole correction. Each material's crystal and surface energy, and an insulator's band edges, were calculated once beforehand, and aren't among this design's timed runs.", "check_against_measurements": {"summary": "The work of adhesion was compared with published wetting, mostly read at second hand (Samsonov 1973, Passerone 2006 and 2007, and others). Nearly all is of liquid drops, whose works were divided by 0.78, the median ratio of the liquids' measured tensions to the calculated surface energies. On 18 pairs, changes were 1.21 J/m² off, against 1.36 for predicting none. All 18 were calculated to wet fully, though 13 were measured at over 90°, perhaps on oxidised faces. Each value is then twice the metal's surface energy, whatever the substrate. With one disputed pair, Cu on TiB₂, the method is no better than predicting no change. The height is unchecked. Those pairs are all on TiB₂, ZrB₂ and HfB₂, so the other borides are unchecked, as are films of Sb, Bi and compounds.", "properties": {"work of adhesion": {"bar": "missed, with an error in a change of 1.21 J/m² where at most 0.45 was allowed, and 55% of signs right where 80% were needed", "least_change_taken_as_resolved": "1.3 J/m²"}}}, "known_limit": "The work to part is the strained film's, while the metal's surface energy is the unstrained one. The contact angle, the cap on the work of adhesion and any interface energy therefore mix the two, and may be biased where the strain changes the film's area by over 5%, as it does in this cell. The size of that bias wasn't calculated.", "warnings": ["This face's ending names its highest atoms, or an ionic crystal's highest cation, which needn't make up its whole outer plane."], "caution": "Some of these results are doubtful; see the notes after them.", "work_of_adhesion_J_per_m2": 0.53, "work_to_part_J_per_m2": 2.09, "work_to_part_before_sides_relax_J_per_m2": 2.25, "work_to_part_by_PET_MAD_J_per_m2": 1.68, "given_back_as_sides_relax_J_per_m2": {"film": 0.14, "ceramic": 0.01}, "contact_angle_degrees": 0, "metal_surface_energy_J_per_m2": 0.26, "ceramic_surface_energy_mean_of_both_faces_J_per_m2": 3.67, "first_layer_above_highest_ceramic_atom_angstrom": 2.16, "first_layer_to_nearest_ceramic_atom": {"Na–B": {"least_angstrom": 2.56, "mean_angstrom": 2.61, "film_atoms": 6, "film_atoms_near_the_least": 6, "near_means_within_angstrom": 0.35}, "Na–Mo": {"least_angstrom": 3.7, "mean_angstrom": 3.8, "film_atoms": 6, "film_atoms_near_the_least": 6, "near_means_within_angstrom": 0.35}}, "in_the_top_angstrom_of_a_cell_of_the_bare_face": "2 B", "area_angstrom2": 70.6, "film_principal_strains": [-0.002, -0.0589], "angle_as_laid_between_film_shortest_in_plane_bond_and_face_shortest_repeat_degrees": 13.9, "k_mesh": [3, 3, 1], "crystals": ["MoB₂ is indexed in R-3m, with a = 3.010 Å, c = 20.848 Å, as DFT relaxed it. It started from the Materials Project's entry mp-2331, which PET-MAD relaxed first."], "structure_relaxed_by_PET_MAD": {"cell_angstrom": [[6.019, 5.213, 0.0], [-4.514, 7.819, 0.0], [0.0, 0.0, 34.743]], "elements": ["B", "B", "B", "B", "B", "B", "B", "B", "B", "B", "B", "B", "B", "B", "B", "B", "B", "B", "Mo", "Mo", "Mo", "Mo", "Mo", "Mo", "Mo", "Mo", "Mo", "B", "B", "B", "B", "B", "B", "B", "B", "B", "B", "B", "B", "B", "B", "B", "B", "B", "B", "Mo", "Mo", "Mo", "Mo", "Mo", "Mo", "Mo", "Mo", "Mo", "B", "B", "B", "B", "B", "B", "B", "B", "B", "B", "B", "B", "B", "B", "B", "B", "B", "B", "Mo", "Mo", "Mo", "Mo", "Mo", "Mo", "Mo", "Mo", "Mo", "B", "B", "B", "B", "B", "B", "B", "B", "B", "B", "B", "B", "B", "B", "B", "B", "B", "B", "Mo", "Mo", "Mo", "Mo", "Mo", "Mo", "Mo", "Mo", "Mo", "Na", "Na", "Na", "Na", "Na", "Na", "Na", "Na", "Na", "Na", "Na", "Na", "Na", "Na", "Na", "Na", "Na", "Na", "Na", "Na", "Na", "Na", "Na", "Na"], "positions_angstrom": [[-1.51, 4.351, 17.738], [0.002, 6.944, 17.73], [1.511, 9.542, 17.779], [-0.01, 1.748, 17.835], [1.5, 4.354, 17.793], [3.004, 6.956, 17.746], [-3.007, 6.947, 17.79], [-1.501, 9.551, 17.834], [4.516, 4.343, 17.833], [3.01, 10.423, 17.741], [-1.501, 7.813, 17.795], [0.011, 10.416, 17.838], [4.508, 7.834, 17.786], [-0.004, 5.219, 17.734], [1.506, 7.813, 17.738], [1.507, 13.034, 17.842], [1.503, 2.615, 17.842], [3.01, 5.218, 17.794], [3.007, 8.689, 16.175], [-1.513, 6.09, 16.176], [-0.011, 8.705, 16.182], [4.525, 6.075, 16.192], [0.007, 3.461, 16.183], [1.509, 6.073, 16.177], [1.49, 11.303, 16.19], [-3.015, 8.697, 16.198], [3.011, 3.469, 16.198], [3.002, 10.427, 14.601], [-1.513, 7.823, 14.606], [-0.006, 10.429, 14.607], [4.513, 7.815, 14.605], [-0.003, 5.21, 14.601], [1.5, 7.819, 14.601], [1.503, 13.033, 14.61], [1.505, 2.604, 14.609], [3.01, 5.208, 14.608], [3.005, 8.688, 13.966], [-1.51, 6.084, 13.967], [-0.006, 8.691, 13.971], [4.512, 6.08, 13.976], [-0.003, 3.474, 13.97], [1.502, 6.081, 13.967], [1.499, 11.297, 13.975], [-3.014, 8.69, 13.98], [3.006, 3.475, 13.979], [-3.01, 5.214, 12.391], [-1.506, 7.821, 12.392], [-0.0, 10.427, 12.392], [-1.504, 2.606, 12.392], [0.0, 5.213, 12.391], [1.505, 7.82, 12.391], [0.0, 0.001, 12.393], [1.506, 2.607, 12.393], [3.01, 5.213, 12.393], [3.01, 8.688, 10.839], [-1.505, 6.082, 10.839], [-0.0, 8.688, 10.839], [4.514, 6.082, 10.839], [-0.0, 3.475, 10.839], [1.505, 6.082, 10.839], [1.505, 11.294, 10.839], [-3.01, 8.688, 10.839], [3.01, 3.475, 10.839], [-1.505, 4.344, 10.789], [-0.0, 6.95, 10.789], [1.505, 9.557, 10.789], [-0.0, 1.738, 10.789], [1.505, 4.344, 10.789], [3.01, 6.95, 10.789], [-3.01, 6.95, 10.789], [-1.505, 9.557, 10.789], [4.514, 4.344, 10.789], [-3.009, 5.212, 9.233], [-1.504, 7.819, 9.233], [0.0, 10.425, 9.233], [-1.504, 2.606, 9.233], [0.0, 5.212, 9.233], [1.505, 7.819, 9.233], [-4.514, 7.819, 9.233], [1.505, 2.606, 9.233], [3.01, 5.212, 9.233], [-1.505, 4.344, 7.6], [0.0, 6.95, 7.6], [1.505, 9.557, 7.6], [0.0, 1.737, 7.6], [1.505, 4.344, 7.6], [3.01, 6.95, 7.6], [-3.01, 6.95, 7.6], [-1.505, 9.557, 7.6], [4.514, 4.344, 7.6], [-3.01, 5.213, 6.978], [-1.505, 7.819, 6.978], [-0.0, 10.426, 6.978], [-1.505, 2.606, 6.978], [-0.0, 5.213, 6.978], [1.505, 7.819, 6.978], [0.0, -0.0, 6.978], [1.505, 2.606, 6.978], [3.01, 5.213, 6.978], [-1.505, 4.344, 5.5], [-0.0, 6.95, 5.5], [1.505, 9.557, 5.5], [-0.0, 1.737, 5.5], [1.505, 4.344, 5.5], [3.01, 6.95, 5.5], [-3.01, 6.95, 5.5], [-1.505, 9.557, 5.5], [4.514, 4.344, 5.5], [7.522, 6.043, 19.862], [5.808, 9.178, 19.917], [6.244, 13.396, 19.925], [9.046, 8.739, 19.858], [10.221, 11.56, 19.904], [1.805, 11.05, 19.88], [5.378, 4.701, 23.189], [4.944, 8.119, 23.311], [4.379, 11.646, 23.034], [8.459, 7.295, 23.258], [7.878, 10.774, 23.066], [7.47, 14.278, 23.258], [6.92, 6.009, 26.266], [6.418, 9.484, 26.266], [5.917, 12.959, 26.266], [9.93, 8.615, 26.266], [9.428, 12.09, 26.266], [2.907, 10.353, 26.266], [5.415, 4.706, 29.243], [4.914, 8.181, 29.243], [4.412, 11.656, 29.243], [8.425, 7.312, 29.243], [7.923, 10.787, 29.243], [7.422, 14.262, 29.243]]}, "structure_relaxed_by_DFT": {"cell_angstrom": [[6.019, 5.213, 0.0], [-4.514, 7.819, 0.0], [0.0, 0.0, 34.743]], "elements": ["B", "B", "B", "B", "B", "B", "B", "B", "B", "B", "B", "B", "B", "B", "B", "B", "B", "B", "Mo", "Mo", "Mo", "Mo", "Mo", "Mo", "Mo", "Mo", "Mo", "B", "B", "B", "B", "B", "B", "B", "B", "B", "B", "B", "B", "B", "B", "B", "B", "B", "B", "Mo", "Mo", "Mo", "Mo", "Mo", "Mo", "Mo", "Mo", "Mo", "B", "B", "B", "B", "B", "B", "B", "B", "B", "B", "B", "B", "B", "B", "B", "B", "B", "B", "Mo", "Mo", "Mo", "Mo", "Mo", "Mo", "Mo", "Mo", "Mo", "B", "B", "B", "B", "B", "B", "B", "B", "B", "B", "B", "B", "B", "B", "B", "B", "B", "B", "Mo", "Mo", "Mo", "Mo", "Mo", "Mo", "Mo", "Mo", "Mo", "Na", "Na", "Na", "Na", "Na", "Na", "Na", "Na", "Na", "Na", "Na", "Na", "Na", "Na", "Na", "Na", "Na", "Na", "Na", "Na", "Na", "Na", "Na", "Na"], "positions_angstrom": [[-1.51, 4.352, 17.742], [0.002, 6.942, 17.732], [1.51, 9.542, 17.766], [-0.011, 1.744, 17.793], [1.496, 4.354, 17.776], [3.001, 6.958, 17.74], [-3.006, 6.94, 17.772], [-1.501, 9.548, 17.793], [4.513, 4.344, 17.793], [3.012, 10.418, 17.741], [-1.5, 7.81, 17.777], [0.007, 10.417, 17.799], [4.506, 7.831, 17.764], [-0.006, 5.218, 17.734], [1.504, 7.81, 17.742], [1.503, 13.03, 17.802], [1.5, 2.612, 17.794], [3.004, 5.219, 17.771], [3.007, 8.688, 16.178], [-1.511, 6.085, 16.178], [-0.005, 8.691, 16.181], [4.516, 6.078, 16.188], [0.001, 3.47, 16.182], [1.506, 6.076, 16.178], [1.5, 11.295, 16.186], [-3.013, 8.689, 16.192], [3.01, 3.473, 16.192], [3.004, 10.427, 14.606], [-1.508, 7.822, 14.608], [-0.001, 10.426, 14.61], [4.515, 7.816, 14.608], [-0.003, 5.209, 14.605], [1.5, 7.818, 14.606], [1.506, 13.031, 14.612], [1.507, 2.606, 14.611], [3.012, 5.209, 14.609], [3.009, 8.687, 13.992], [-1.506, 6.083, 13.992], [-0.002, 8.689, 13.996], [4.515, 6.08, 13.999], [0.001, 3.472, 13.995], [1.506, 6.079, 13.992], [1.502, 11.296, 13.998], [-3.011, 8.689, 14.001], [3.009, 3.474, 14.001], [-3.01, 5.214, 12.388], [-1.505, 7.821, 12.388], [-0.001, 10.427, 12.389], [-1.503, 2.605, 12.388], [0.001, 5.212, 12.387], [1.505, 7.819, 12.387], [0.0, 0.0, 12.39], [1.506, 2.605, 12.39], [3.012, 5.211, 12.389], [3.01, 8.688, 10.839], [-1.505, 6.082, 10.839], [0.0, 8.688, 10.839], [4.514, 6.082, 10.839], [0.0, 3.475, 10.839], [1.505, 6.082, 10.839], [1.505, 11.294, 10.839], [-3.01, 8.688, 10.839], [3.01, 3.475, 10.839], [-1.505, 4.344, 10.789], [0.0, 6.95, 10.789], [1.505, 9.557, 10.789], [0.0, 1.738, 10.789], [1.505, 4.344, 10.789], [3.01, 6.95, 10.789], [-3.01, 6.95, 10.789], [-1.505, 9.557, 10.789], [4.514, 4.344, 10.789], [-3.009, 5.212, 9.233], [-1.504, 7.819, 9.233], [0.0, 10.425, 9.233], [-1.504, 2.606, 9.233], [0.0, 5.212, 9.233], [1.505, 7.819, 9.233], [-4.514, 7.819, 9.233], [1.505, 2.606, 9.233], [3.01, 5.212, 9.233], [-1.505, 4.344, 7.6], [0.0, 6.95, 7.6], [1.505, 9.557, 7.6], [0.0, 1.737, 7.6], [1.505, 4.344, 7.6], [3.01, 6.95, 7.6], [-3.01, 6.95, 7.6], [-1.505, 9.557, 7.6], [4.514, 4.344, 7.6], [-3.01, 5.213, 6.978], [-1.505, 7.819, 6.978], [0.0, 10.426, 6.978], [-1.505, 2.606, 6.978], [0.0, 5.213, 6.978], [1.505, 7.819, 6.978], [0.0, -0.0, 6.978], [1.505, 2.606, 6.978], [3.01, 5.213, 6.978], [-1.505, 4.344, 5.5], [0.0, 6.95, 5.5], [1.505, 9.557, 5.5], [0.0, 1.737, 5.5], [1.505, 4.344, 5.5], [3.01, 6.95, 5.5], [-3.01, 6.95, 5.5], [-1.505, 9.557, 5.5], [4.514, 4.344, 5.5], [7.505, 6.037, 19.9], [5.775, 9.281, 20.009], [6.27, 13.282, 20.018], [9.05, 8.734, 19.894], [10.189, 11.604, 19.966], [1.841, 10.987, 19.96], [5.375, 4.703, 23.178], [4.951, 8.132, 23.3], [4.38, 11.644, 23.076], [8.46, 7.299, 23.218], [7.886, 10.776, 23.099], [7.462, 14.278, 23.277], [6.919, 6.008, 26.267], [6.418, 9.483, 26.267], [5.916, 12.958, 26.267], [9.929, 8.614, 26.267], [9.427, 12.089, 26.267], [2.906, 10.352, 26.267], [5.414, 4.705, 29.243], [4.913, 8.18, 29.243], [4.411, 11.655, 29.243], [8.424, 7.311, 29.243], [7.922, 10.786, 29.243], [7.421, 14.261, 29.243]]}, "work_of_adhesion_is_capped": "The calculated work to part is larger than the metal's own work of cohesion, so the work of adhesion is the latter. The work to part is the interface's, and a margin of under about 0.1 J/m² doesn't settle which would break first.", "notes_on_the_results": {"warnings": ["The first layer's atoms have moved sideways against one another by 0.8 Å in rms, so that layer has turned or rearranged under the rest of the film, and the results are for that structure. In PET-MAD this placing takes 1.68 J/m² to part, against a median of 1.66 for all 16."]}, "run_times": ["search of a film's placings with PET-MAD (132 atoms): 98 s on 16 vCPUs (AMD EPYC).", "r²SCAN+rVV10 relaxation of a slab, 5 runs (24 to 132 atoms): 12 to 162 s each on 16 vCPUs (AMD EPYC)."]}